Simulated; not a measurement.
{"formula": "Pt2HfSi", "space_group": "Cmcm", "property": "optical response and colour of a metal", "method": {"name": "r²SCAN", "program": "dft", "known_error": "In our tests on 21 metals, its reflectance near 633 nm missed the measured one by 4 percentage points in the median, but by 19 to 28 in copper, TiN and AuAl₂, and in an earlier test by 38 in VN."}, "notes": ["The spectrum is that of independent particles, without local fields or spin–orbit coupling. The free electrons' damping isn't calculated, but taken as 0.1 eV. The transitions between bands are smeared by 0.1 eV, and their lifetimes, which would smooth peaks and dips, are left out.", "A reflectance is a flat surface's at normal incidence, and the colour is that of its mirror reflection in daylight. They and ε are means over polarisations. The film is free-standing and has that mean ε, and the sunlight is AM1.5G. The sphere is far smaller than the wavelength, and a value for a range is a mean over photon energy.", "The lowest plasmon is taken as the first energy at which ε₁ rises through zero with an ε₂ under 2, or under 5 if that zero is sharp. The strongest peak of energy loss can lie far higher. Over 8 eV ε₁ often grazes zero, so the plasmon can be many eV wide, and another zero could have counted. Its energy hasn't been tested against measurement."], "values": {"unscreened_plasma_energy_of_free_electrons_eV": 3.68, "least_unscreened_plasma_energy_over_polarisations_eV": 2.6, "polarisation_of_plasmon_and_onset": "along c", "lowest_plasmon_eV": 20.1, "interband_onset_eV": null, "reflectance_percent": {"450 nm": 51, "550 nm": 51, "633 nm": 47, "650 nm": 47}, "permittivity_at_633_nm": {"ε1": 17, "ε2": 17}, "interband_ε2": {"0.5 eV": 16, "0.75 eV": 12, "1 eV": 11, "1.25 eV": 10, "1.5 eV": 12, "2 eV": 18, "3 eV": 17, "5 eV": 11}, "colour_CIELAB": {"L*": 76, "a*": -2, "b*": -1, "C*": 3}, "sunlight_absorbed_by_an_opaque_piece_percent": 52, "daylight_through_a_10_nm_film_percent": 19, "width_of_hyperbolic_range_eV": 0.0, "absorption_of_a_small_sphere_in_water_um2_per_um3": {"400 to 700 nm": 8.9, "700 to 1350 nm": 4.6}, "mean_interband_ε2_from_800_to_2500_nm": 11}, "structure": {"cell": {"a": 3.839, "b": 9.633, "c": 6.875}, "sites": [["Pt", "8f", 0, 0.1389, 0.0477], ["Hf", "4c", 0, 0.4422, 0.25], ["Si", "4c", 0, 0.7258, 0.25]], "relaxed_in": "r²SCAN", "starting_structure": "a calculated one from the Open Quantum Materials Database"}, "ground_state": {"method": "r²SCAN", "program": "dft", "energy_above_hull_meV_per_atom": 12, "magnetic_order": "none"}, "notes_on_the_results": {"notes": ["The free electrons' plasma energy is 3.68 eV (3.8 along a, 2.6 along b and 4.4 along c). The plasmon is given for light polarised along c, where the crystal conducts best. That polarisation's ε₁ first rises through zero at 0.97 eV, but with an ε₂ of 8.8 that is too damped to count as a plasmon. The lowest zero that is sharp, or has little loss, is the plasmon at 20.10 eV.", "Up to 8 eV, the mean ε₂ of the transitions between bands has a local peak of 23 at 2.4 eV. For light polarised along c, the ε₂ of the transitions between bands is already over 1 at 0.3 eV, the lowest energy that is looked at, so no onset is given. A clear window, in which it stays under 1 just above the plasmon, is looked for only where the plasmon lies under 5 eV.", "At 633 nm, depending on the polarisation, it reflects 47% along a, 51% along b and 43% along c, a contrast of 8 points.", "Between 0.5 and 5 eV, a small sphere of it in water absorbs with its most prominent peak at 0.93 eV, where its cross-section for each volume is 7.0 μm² per μm³ and ε is −2.0 + 8.9i for the polarisation that absorbs most. By 5 eV that cross-section has risen further, to 44. The sphere's plasmon needs ε₁ near −3.5 and a small ε₂.", "From 4.82 eV to 6.87 eV, ε₁ is negative for one polarisation and positive for another, and that is the widest of several such stretches. But to count as hyperbolic it has to be larger in size than ε₂ in both, and no such range is 0.05 eV wide. Within that stretch it comes nearest at 4.96 eV, where ε is −2.3 + 14i along a, 1.4 + 8.8i along b and 0.52 + 10i along c."]}, "run_times": {"this_property": ["r²SCAN single point with independent-particle optics (8 atoms, 540 k-points, 69 empty bands, k·p interpolation between the k-points): 60 min on 4 vCPUs (AMD EPYC)."]}}